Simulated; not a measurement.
{"pair": "Sb–Ta", "atomic_numbers": [51, 73], "series": ["Short-range repulsion between Sb and another atom", "Short-range repulsion between Ta and another atom"], "about": "The energy of two neutral atoms as they're pushed together, over that of the separate atoms in the same method. It sets how an ion scatters and slows in plasma etching, sputtering and implantation. Each value is that of the lowest electronic state found with the nuclei at rest. A real collision can be too fast to stay in that state, and can eject electrons, and in a solid the neighbours change the last few eV.", "method": "All-electron calculations in PySCF, spin-unrestricted, with scalar relativity (spin-free X2C), Gaussian nuclei, density fitting and no spin–orbit coupling. The basis is Dyall's uncontracted all-electron triple-zeta one, to which we added even-tempered diffuse functions, and d and f functions in its gaps. It has no counterpoise correction. Of the functionals, r²SCAN is the main one, and only ωB97M-V has a term for dispersion.", "search": "At each distance r²SCAN searched the spins and the numbers of filled σ, π, δ and φ orbitals, in the like double-zeta basis, with real orbitals and the symmetry C2v. It moved one electron at a time, tried the neighbouring distances' configurations and orbitals, and tried opposite spins on the two atoms. The other methods ranked up to twelve of its configurations within 2 eV of its lowest, in that basis. Its own lowest few and each of theirs were then run in the triple-zeta basis, where each method gives its lowest. They all start from r²SCAN's orbitals, so they can miss a state that it puts higher or lacks, as where Hartree–Fock would part the two spins further, or slide into another of the same symmetry. No solution's stability was tested, so one may be a saddle point, and too high. For each free atom, up to eight within 2 eV were run in every method. A d-block atom was also run from every high-spin filling of its s and d orbitals, and of their hybrids. Under about 100 eV, Hartree–Fock then made a like search of its own for the pair, and gives the lower of its two results. MP2 and CCSD(T) weren't run on that search's states.", "correlated_methods": "CCSD(T) is unrestricted MP2 in the triple-zeta basis, plus the difference between CCSD(T) and MP2 in the double-zeta one, without its highest empty orbitals. For the pair it's the lowest over the configurations that are lowest in r²SCAN, ωB97M-V or MP2. A run with an amplitude over 0.6 has broken down, and isn't counted, for the pair or for an atom. CCSD(T) also needs the same Hartree–Fock determinant in both bases. So under 100 eV it isn't given where a jump in the difference between their MP2 correlation energies suggests otherwise, as at about 0.2% of points. MP2 and CCSD(T) correlate the outer 40 of the 124 electrons, and are given only at distances where a gap still lies between those and the rest. In MP2 tests of four heavy pairs that freeze shallow shells, that raised the repulsion by up to 4% at 20 to 110 eV, and by up to 16% at a few eV.", "formulas": "ZBL, Kr–C and Molière aren't calculations of this pair. They're the general screened Coulomb formulas that simulators of sputtering and implantation use, with the last two on Firsov's screening length, as in SDTrimSP's manual (Mutzke et al., report IPP 2019-02).", "numerical_checks": "A sample of 89 pairs was searched again, about twice as widely. Atoms with open d shells are the hardest to search, and there is one such atom in 39 of those pairs, and two in 14. Of the sample's 1845 distances, the second search was over 0.05 eV lower at 5 (at worst by 0.08 eV, for Mg–La at 2.2 Å, or 4% of its energy of 2.11 eV), and the first at 4 (at worst by 0.12 eV, for Br–Zr at 2 Å, or 7.1% of its energy of -1.67 eV). At 24 test geometries of 12 pairs, a much finer grid, exact integrals on the same density, and dropping fewer nearly dependent functions each moved r²SCAN's repulsion by at most 0.004 eV, and at most 0.7%.", "lab_check": "This sort of pair hasn't been checked against measurements, which we have only for pairs of noble gases. Pairs of noble gases missed our check against 26 curves of 14 pairs, which were fitted to the scattering of fast beams between 1954 and 1974, and mostly come from one review (Leonas, Sov. Phys. Usp. 15, 266 (1973)). At the middles of those curves, from 0.4 to 78 eV, r²SCAN's closest approach is off by a mean 5.4% (the mark was 5%, the signed mean is +3.7% and the worst 13%), CCSD(T)'s by 5.4% and the ZBL formula's by 9.7%. In its changes between pairs, of a mean 0.61 Å, r²SCAN is off by 21% (the mark was a third), with the right sign in 219 of the 222 over 0.1 Å.", "doubts": ["All the methods lack spin–orbit coupling, which is strong in Ta. In rough tests of six pairs with W, Pt, Pb or Bi (smeared r²SCAN without spin, in the double-zeta basis), it raised the repulsion by 8 to 48% at 2 to 5 eV, and moved it by up to 5% near 35 eV, and by at most 0.6% over 200 eV. So the last few eV are probably too low, and the free atom's spin needn't be the real one's."], "free_atoms_in_r²SCAN": {"Sb": {"spin": 3, "highest_filled_level_eV": -5.83}, "Ta": {"spin": 3, "highest_filled_level_eV": -4.72}}, "energies_eV": [{"distance_Å": 0.4, "r²SCAN": 8181.2, "LDA": 8160.3, "PBE0": 8175.8, "ωB97M-V": 8181.1, "Hartree–Fock": 8188.7, "ZBL": 9017.9, "Kr–C": 7890.0, "Molière": 9543.8}, {"distance_Å": 0.45, "r²SCAN": 5636.8, "LDA": 5620.9, "PBE0": 5633.3, "ωB97M-V": 5637.4, "Hartree–Fock": 5642.6, "ZBL": 6354.7, "Kr–C": 5491.4, "Molière": 6901.8}, {"distance_Å": 0.5, "r²SCAN": 4005.8, "LDA": 3992.4, "PBE0": 4003.3, "ωB97M-V": 4006.9, "Hartree–Fock": 4011.4, "ZBL": 4581.0, "Kr–C": 3908.8, "Molière": 5066.6}, {"distance_Å": 0.6, "r²SCAN": 2177.7, "LDA": 2167.7, "PBE0": 2176.5, "ωB97M-V": 2179.2, "Hartree–Fock": 2185.5, "ZBL": 2509.5, "Kr–C": 2088.6, "Molière": 2819.1}, {"distance_Å": 0.7, "r²SCAN": 1245.1, "LDA": 1237.1, "PBE0": 1244.6, "ωB97M-V": 1246.8, "Hartree–Fock": 1253.9, "ZBL": 1449.4, "Kr–C": 1176.8, "Molière": 1616.4}, {"distance_Å": 0.8, "r²SCAN": 732.3, "LDA": 726.0, "PBE0": 732.2, "ωB97M-V": 733.9, "Hartree–Fock": 740.7, "ZBL": 870.9, "Kr–C": 688.5, "Molière": 946.7}, {"distance_Å": 0.9, "r²SCAN": 448.3, "LDA": 443.1, "PBE0": 448.3, "ωB97M-V": 449.6, "Hartree–Fock": 455.7, "ZBL": 540.1, "Kr–C": 413.8, "Molière": 563.3}, {"distance_Å": 1.0, "r²SCAN": 285.4, "LDA": 280.7, "PBE0": 285.3, "ωB97M-V": 286.3, "Hartree–Fock": 292.1, "ZBL": 344.0, "Kr–C": 253.7, "Molière": 339.4}, {"distance_Å": 1.1, "r²SCAN": 186.4, "LDA": 182.1, "PBE0": 186.3, "ωB97M-V": 187.0, "Hartree–Fock": 192.5, "MP2": 185.3, "CCSD(T)": 187.3, "ZBL": 224.3, "Kr–C": 157.8, "Molière": 206.6}, {"distance_Å": 1.2, "r²SCAN": 122.6, "LDA": 119.0, "PBE0": 122.7, "ωB97M-V": 123.6, "Hartree–Fock": 128.5, "MP2": 121.9, "CCSD(T)": 123.6, "ZBL": 149.4, "Kr–C": 99.25, "Molière": 126.8}, {"distance_Å": 1.3, "r²SCAN": 81.04, "LDA": 77.67, "PBE0": 81.16, "ωB97M-V": 81.79, "Hartree–Fock": 86.53, "MP2": 80.1, "CCSD(T)": 81.6, "ZBL": 101.4, "Kr–C": 62.98, "Molière": 78.35}, {"distance_Å": 1.4, "r²SCAN": 53.32, "LDA": 50.39, "PBE0": 53.5, "ωB97M-V": 54.06, "Hartree–Fock": 58.5, "MP2": 52.53, "CCSD(T)": 53.85, "ZBL": 70.07, "Kr–C": 40.25, "Molière": 48.71}, {"distance_Å": 1.5, "r²SCAN": 35.04, "LDA": 32.53, "PBE0": 35.28, "ωB97M-V": 35.84, "Hartree–Fock": 39.7, "MP2": 34.37, "CCSD(T)": 35.61, "ZBL": 49.17, "Kr–C": 25.87, "Molière": 30.43}, {"distance_Å": 1.6, "r²SCAN": 22.77, "LDA": 20.63, "PBE0": 23.07, "ωB97M-V": 23.69, "Hartree–Fock": 26.84, "MP2": 22.19, "CCSD(T)": 23.44, "ZBL": 34.99, "Kr–C": 16.71, "Molière": 19.1}, {"distance_Å": 1.8, "r²SCAN": 8.017, "LDA": 6.154, "PBE0": 8.228, "ωB97M-V": 8.732, "Hartree–Fock": 12.1, "MP2": 7.525, "CCSD(T)": 8.349, "ZBL": 18.36, "Kr–C": 7.056, "Molière": 7.61}, {"distance_Å": 2.0, "r²SCAN": 0.89, "LDA": -0.812, "PBE0": 1.094, "ωB97M-V": 1.567, "Hartree–Fock": 4.67, "MP2": 0.384, "CCSD(T)": 1.188, "ZBL": 10.01, "Kr–C": 3.018, "Molière": 3.07}, {"distance_Å": 2.2, "r²SCAN": -2.099, "LDA": -3.613, "PBE0": -1.864, "ωB97M-V": -1.319, "Hartree–Fock": 1.269, "MP2": -2.498, "CCSD(T)": -1.843, "ZBL": 5.621, "Kr–C": 1.304, "Molière": 1.251}, {"distance_Å": 2.4, "r²SCAN": -2.999, "LDA": -4.337, "PBE0": -2.76, "ωB97M-V": -2.071, "Hartree–Fock": -0.201, "MP2": -3.236, "CCSD(T)": -2.728, "ZBL": 3.223, "Kr–C": 0.568, "Molière": 0.514}], "closest_approach": {"about": "The turning point of a head-on collision with that energy in the centre-of-mass frame, by interpolating each method's energies.", "values": [{"energy_eV": 1, "distance_Å": {"r²SCAN": 1.995, "LDA": 1.929, "PBE0": 2.004, "ωB97M-V": 2.027, "Hartree–Fock": 2.223, "MP2": 1.973, "CCSD(T)": 2.009, "ZBL": 2.839, "Kr–C": 2.264, "Molière": 2.25}, "formulas'_errors_in_%_of_r²SCAN's_distance": {"ZBL": 42.3, "Kr–C": 13.5, "Molière": 12.8}, "of_the_methods_but_Hartree–Fock": {"spread_in_%_of_r²SCAN's_distance": 4.9, "against_ZBL": "all stop the atoms closer together"}}, {"energy_eV": 3, "distance_Å": {"r²SCAN": 1.921, "LDA": 1.871, "PBE0": 1.928, "ωB97M-V": 1.943, "Hartree–Fock": 2.081, "MP2": 1.906, "CCSD(T)": 1.931, "ZBL": 2.426, "Kr–C": 2.001, "Molière": 2.005}, "formulas'_errors_in_%_of_r²SCAN's_distance": {"ZBL": 26.3, "Kr–C": 4.2, "Molière": 4.4}, "of_the_methods_but_Hartree–Fock": {"spread_in_%_of_r²SCAN's_distance": 3.7, "against_ZBL": "all stop the atoms closer together"}}, {"energy_eV": 10, "distance_Å": {"r²SCAN": 1.763, "LDA": 1.731, "PBE0": 1.767, "ωB97M-V": 1.776, "Hartree–Fock": 1.844, "MP2": 1.754, "CCSD(T)": 1.769, "ZBL": 2.0, "Kr–C": 1.719, "Molière": 1.74}, "formulas'_errors_in_%_of_r²SCAN's_distance": {"ZBL": 13.5, "Kr–C": -2.5, "Molière": -1.3}, "of_the_methods_but_Hartree–Fock": {"spread_in_%_of_r²SCAN's_distance": 2.6, "against_ZBL": "all stop the atoms closer together"}}, {"energy_eV": 30, "distance_Å": {"r²SCAN": 1.537, "LDA": 1.518, "PBE0": 1.539, "ωB97M-V": 1.544, "Hartree–Fock": 1.572, "MP2": 1.532, "CCSD(T)": 1.542, "ZBL": 1.646, "Kr–C": 1.466, "Molière": 1.503}, "formulas'_errors_in_%_of_r²SCAN's_distance": {"ZBL": 7.1, "Kr–C": -4.6, "Molière": -2.2}, "of_the_methods_but_Hartree–Fock": {"spread_in_%_of_r²SCAN's_distance": 1.7, "against_ZBL": "all stop the atoms closer together"}}, {"energy_eV": 100, "distance_Å": {"r²SCAN": 1.249, "LDA": 1.241, "PBE0": 1.25, "ωB97M-V": 1.251, "Hartree–Fock": 1.263, "MP2": 1.247, "CCSD(T)": 1.251, "ZBL": 1.304, "Kr–C": 1.198, "Molière": 1.249}, "formulas'_errors_in_%_of_r²SCAN's_distance": {"ZBL": 4.4, "Kr–C": -4.1, "Molière": 0.0}, "of_the_methods_but_Hartree–Fock": {"spread_in_%_of_r²SCAN's_distance": 0.8, "against_ZBL": "all stop the atoms closer together"}}, {"energy_eV": 300, "distance_Å": {"r²SCAN": 0.989, "LDA": 0.985, "PBE0": 0.989, "ωB97M-V": 0.989, "Hartree–Fock": 0.994, "ZBL": 1.031, "Kr–C": 0.965, "Molière": 1.025}, "formulas'_errors_in_%_of_r²SCAN's_distance": {"ZBL": 4.3, "Kr–C": -2.4, "Molière": 3.6}, "of_the_methods_but_Hartree–Fock": {"spread_in_%_of_r²SCAN's_distance": 0.4, "against_ZBL": "all stop the atoms closer together"}}, {"energy_eV": 1000, "distance_Å": {"r²SCAN": 0.741, "LDA": 0.739, "PBE0": 0.74, "ωB97M-V": 0.741, "Hartree–Fock": 0.742, "ZBL": 0.772, "Kr–C": 0.73, "Molière": 0.79}, "formulas'_errors_in_%_of_r²SCAN's_distance": {"ZBL": 4.3, "Kr–C": -1.5, "Molière": 6.6}, "of_the_methods_but_Hartree–Fock": {"spread_in_%_of_r²SCAN's_distance": 0.2, "against_ZBL": "all stop the atoms closer together"}}, {"energy_eV": 3000, "distance_Å": {"r²SCAN": 0.546, "LDA": 0.545, "PBE0": 0.546, "ωB97M-V": 0.546, "Hartree–Fock": 0.546, "ZBL": 0.569, "Kr–C": 0.541, "Molière": 0.589}, "formulas'_errors_in_%_of_r²SCAN's_distance": {"ZBL": 4.3, "Kr–C": -0.9, "Molière": 7.9}, "of_the_methods_but_Hartree–Fock": {"spread_in_%_of_r²SCAN's_distance": 0.1, "against_ZBL": "all stop the atoms closer together"}}]}, "momentum_transfer_cross_section": {"about": "The classical scattering integral of 1 − cos θ over the impact area, at that energy in the centre-of-mass frame, by our own quadrature. A calculated curve counts only where it's positive, so the pair's attraction is left out. The nuclear stopping is the energy that the moving atom loses to one at rest, integrated over the impact area, and so is that area times half its loss in a head-on collision. It's for the elements' mean masses, and leaves out electronic stopping.", "values": [{"energy_eV": 100, "area_Å²": {"r²SCAN": 5.64, "LDA": 5.55, "PBE0": 5.64, "ωB97M-V": 5.66, "Hartree–Fock": 5.77, "MP2": 5.62, "CCSD(T)": 5.66, "ZBL": 6.12, "Kr–C": 5.09, "Molière": 5.46}, "formulas'_errors_in_%_of_r²SCAN's_area": {"ZBL": 8.6, "Kr–C": -9.8, "Molière": -3.2}, "nuclear_stopping": {"Sb on Ta": {"energy_in_the_laboratory_eV": 167, "eV_Å²": {"r²SCAN": 454.0, "ZBL": 493.0}}, "Ta on Sb": {"energy_in_the_laboratory_eV": 249, "eV_Å²": {"r²SCAN": 674.0, "ZBL": 732.0}}}}, {"energy_eV": 300, "area_Å²": {"r²SCAN": 3.63, "LDA": 3.6, "PBE0": 3.63, "ωB97M-V": 3.63, "Hartree–Fock": 3.67, "ZBL": 3.9, "Kr–C": 3.38, "Molière": 3.76}, "formulas'_errors_in_%_of_r²SCAN's_area": {"ZBL": 7.4, "Kr–C": -6.7, "Molière": 3.6}, "nuclear_stopping": {"Sb on Ta": {"energy_in_the_laboratory_eV": 502, "eV_Å²": {"r²SCAN": 876.0, "ZBL": 941.0}}, "Ta on Sb": {"energy_in_the_laboratory_eV": 746, "eV_Å²": {"r²SCAN": 1300.0, "ZBL": 1400.0}}}}, {"energy_eV": 1000, "area_Å²": {"r²SCAN": 2.07, "LDA": 2.06, "PBE0": 2.07, "ωB97M-V": 2.07, "Hartree–Fock": 2.08, "ZBL": 2.25, "Kr–C": 2.0, "Molière": 2.31}, "formulas'_errors_in_%_of_r²SCAN's_area": {"ZBL": 8.6, "Kr–C": -3.2, "Molière": 11.9}, "nuclear_stopping": {"Sb on Ta": {"energy_in_the_laboratory_eV": 1673, "eV_Å²": {"r²SCAN": 1660.0, "ZBL": 1810.0}}, "Ta on Sb": {"energy_in_the_laboratory_eV": 2486, "eV_Å²": {"r²SCAN": 2470.0, "ZBL": 2680.0}}}}, {"energy_eV": 3000, "area_Å²": {"r²SCAN": 1.17, "LDA": 1.16, "PBE0": 1.17, "ωB97M-V": 1.17, "Hartree–Fock": 1.17, "ZBL": 1.26, "Kr–C": 1.14, "Molière": 1.35}, "formulas'_errors_in_%_of_r²SCAN's_area": {"ZBL": 8.5, "Kr–C": -2.3, "Molière": 15.8}, "nuclear_stopping": {"Sb on Ta": {"energy_in_the_laboratory_eV": 5019, "eV_Å²": {"r²SCAN": 2810.0, "ZBL": 3050.0}}, "Ta on Sb": {"energy_in_the_laboratory_eV": 7458, "eV_Å²": {"r²SCAN": 4180.0, "ZBL": 4530.0}}}}]}, "electronic_states": {"about": "In r²SCAN. The screening is the energy as a share of the bare nuclei's repulsion. The spin is the excess of electrons with one spin over those with the other, or 2S. Where S² is well over S(S + 1), the determinant mixes several spin states, and its spin needn't be the true ground state's. Other methods' spins are given where their lowest configuration's differs. A dipole is positive if the second atom's end is. The next configuration's energy is over the lowest's, and is given only where one that was run lies within 1 eV. It has to differ in its numbers of σ, π, δ or φ electrons, or of doubly filled orbitals.", "values": [{"distance_Å": 0.4, "screening": 0.061, "electrons": "43 σ, 51 π, 24 δ, 6 φ", "spin": 4, "S²": 6.01, "highest_filled_level_eV": -4.71, "dipole_D": 0.59, "next_configuration_eV": 0.01, "starts_tried": 19}, {"distance_Å": 0.45, "screening": 0.0473, "electrons": "43 σ, 52 π, 24 δ, 5 φ", "spin": 2, "S²": 2.0, "highest_filled_level_eV": -4.56, "dipole_D": 3.06, "next_configuration_eV": 0.98, "starts_tried": 15}, {"distance_Å": 0.5, "screening": 0.0374, "electrons": "44 σ, 52 π, 24 δ, 4 φ", "spin": 0, "S²": 0.79, "highest_filled_level_eV": -4.61, "dipole_D": 1.66, "spin_in_other_methods": {"Hartree–Fock": 2}, "starts_tried": 14}, {"distance_Å": 0.6, "screening": 0.0244, "electrons": "44 σ, 52 π, 24 δ, 4 φ", "spin": 0, "S²": 0.0, "highest_filled_level_eV": -5.69, "dipole_D": 5.8, "starts_tried": 9}, {"distance_Å": 0.7, "screening": 0.0163, "electrons": "44 σ, 52 π, 24 δ, 4 φ", "spin": 0, "S²": 0.0, "highest_filled_level_eV": -5.42, "dipole_D": 5.47, "starts_tried": 12}, {"distance_Å": 0.8, "screening": 0.0109, "electrons": "44 σ, 52 π, 24 δ, 4 φ", "spin": 0, "S²": 0.0, "highest_filled_level_eV": -5.33, "dipole_D": 5.1, "starts_tried": 11}, {"distance_Å": 0.9, "screening": 0.00753, "electrons": "44 σ, 52 π, 24 δ, 4 φ", "spin": 0, "S²": 0.0, "highest_filled_level_eV": -5.33, "dipole_D": 4.97, "starts_tried": 11}, {"distance_Å": 1.0, "screening": 0.00532, "electrons": "44 σ, 52 π, 24 δ, 4 φ", "spin": 0, "S²": 0.0, "highest_filled_level_eV": -4.74, "dipole_D": 4.76, "next_configuration_eV": 0.9, "starts_tried": 15}, {"distance_Å": 1.1, "screening": 0.00382, "electrons": "45 σ, 52 π, 23 δ, 4 φ", "spin": 2, "S²": 2.01, "highest_filled_level_eV": -4.94, "dipole_D": 1.71, "spin_in_other_methods": {"LDA": 0, "PBE0": 0, "ωB97M-V": 0, "MP2": 0, "CCSD(T)": 0}, "next_configuration_eV": 0.1, "starts_tried": 19}, {"distance_Å": 1.2, "screening": 0.00274, "electrons": "45 σ, 52 π, 23 δ, 4 φ", "spin": 2, "S²": 2.01, "highest_filled_level_eV": -4.47, "dipole_D": 1.67, "next_configuration_eV": 0.26, "starts_tried": 43}, {"distance_Å": 1.3, "screening": 0.00197, "electrons": "46 σ, 52 π, 22 δ, 4 φ", "spin": 2, "S²": 2.15, "highest_filled_level_eV": -4.37, "dipole_D": 0.08, "spin_in_other_methods": {"Hartree–Fock": 4}, "next_configuration_eV": 0.17, "starts_tried": 42}, {"distance_Å": 1.4, "screening": 0.00139, "electrons": "46 σ, 52 π, 22 δ, 4 φ", "spin": 2, "S²": 2.26, "highest_filled_level_eV": -4.35, "dipole_D": -0.17, "next_configuration_eV": 0.72, "starts_tried": 41}, {"distance_Å": 1.5, "screening": 0.00098, "electrons": "46 σ, 52 π, 22 δ, 4 φ", "spin": 2, "S²": 2.49, "highest_filled_level_eV": -4.43, "dipole_D": -0.22, "spin_in_other_methods": {"Hartree–Fock": 4}, "next_configuration_eV": 0.36, "starts_tried": 49}, {"distance_Å": 1.6, "screening": 0.00068, "electrons": "46 σ, 52 π, 22 δ, 4 φ", "spin": 2, "S²": 2.72, "highest_filled_level_eV": -4.42, "dipole_D": 0.27, "spin_in_other_methods": {"Hartree–Fock": 4}, "next_configuration_eV": 0.03, "starts_tried": 48}, {"distance_Å": 1.8, "screening": 0.000269, "electrons": "47 σ, 52 π, 21 δ, 4 φ", "spin": 2, "S²": 2.01, "highest_filled_level_eV": -4.77, "dipole_D": 1.78, "spin_in_other_methods": {"Hartree–Fock": 4, "MP2": 0}, "next_configuration_eV": 0.14, "starts_tried": 44}, {"distance_Å": 2.0, "screening": 3.32e-05, "electrons": "47 σ, 52 π, 21 δ, 4 φ", "spin": 2, "S²": 2.01, "highest_filled_level_eV": -4.9, "dipole_D": 2.9, "spin_in_other_methods": {"LDA": 0, "PBE0": 0, "ωB97M-V": 0, "MP2": 0, "CCSD(T)": 0}, "next_configuration_eV": 0.06, "starts_tried": 38}, {"distance_Å": 2.2, "screening": -8.61e-05, "electrons": "47 σ, 52 π, 21 δ, 4 φ", "spin": 2, "S²": 2.04, "highest_filled_level_eV": -4.96, "dipole_D": 3.53, "spin_in_other_methods": {"LDA": 0, "ωB97M-V": 0, "MP2": 0, "CCSD(T)": 0}, "next_configuration_eV": 0.08, "starts_tried": 41}, {"distance_Å": 2.4, "screening": -0.000134, "electrons": "47 σ, 52 π, 21 δ, 4 φ", "spin": 2, "S²": 2.18, "highest_filled_level_eV": -5.1, "dipole_D": 3.9, "spin_in_other_methods": {"LDA": 0, "MP2": 0, "CCSD(T)": 0}, "next_configuration_eV": 0.13, "starts_tried": 40}]}, "convergence_with_the_basis": [{"distance_Å": 0.5, "r²SCAN_eV": {"double_zeta": 4043.5, "triple_zeta": 4005.8, "quadruple_zeta": 3992.6}, "triple_over_quadruple_in_%": 0.3}, {"distance_Å": 1.0, "r²SCAN_eV": {"double_zeta": 291.8, "triple_zeta": 285.4, "quadruple_zeta": 283.4}, "triple_over_quadruple_in_%": 0.7}, {"distance_Å": 1.5, "r²SCAN_eV": {"double_zeta": 35.46, "triple_zeta": 35.04, "quadruple_zeta": 34.65}, "triple_over_quadruple_in_%": 1.1}, {"distance_Å": 1.8, "r²SCAN_eV": {"double_zeta": 8.144, "triple_zeta": 8.017, "quadruple_zeta": 7.922}, "triple_over_quadruple_in_%": 1.2}], "against_VASP": {"about": "How close VASP's PAW files can come. These are other runs than those above: r²SCAN without spin and with Fermi smearing of 0.3 eV, for the pair and its atoms, so that both codes treat spin and occupations alike. The values are free energies. VASP had its PBE-made files, a cubic box of 11 Å and the stated cutoff. Its error is against PySCF with all electrons, and includes those of its frozen cores, its overlapping spheres, its cutoff and its box, and that of PySCF's basis. The box's reached 3.5% in tests with Cs, at 3 eV. VASP's error is given as a percentage only where the all-electron repulsion is over 3 eV. A null is a run that didn't converge or finish, as VASP's may not where its spheres overlap far.", "values": [{"distance_Å": 1.1, "all_electrons_eV": 184.4, "VASP_eV": {"Sb and Ta at 400 eV": 53.99, "Sb and Ta_pv at 400 eV": 78.56, "Sb_sv_GW and Ta_sv_GW at 900 eV": 198.2}, "error_in_%": {"Sb and Ta at 400 eV": -70.7, "Sb and Ta_pv at 400 eV": -57.4, "Sb_sv_GW and Ta_sv_GW at 900 eV": 7.5}}, {"distance_Å": 1.2, "all_electrons_eV": 121.0, "VASP_eV": {"Sb and Ta at 400 eV": 42.97, "Sb and Ta_pv at 400 eV": 61.09, "Sb_sv_GW and Ta_sv_GW at 900 eV": 126.7}, "error_in_%": {"Sb and Ta at 400 eV": -64.5, "Sb and Ta_pv at 400 eV": -49.5, "Sb_sv_GW and Ta_sv_GW at 900 eV": 4.7}}, {"distance_Å": 1.3, "all_electrons_eV": 79.48, "VASP_eV": {"Sb and Ta at 400 eV": 34.01, "Sb and Ta_pv at 400 eV": 47.53, "Sb_sv_GW and Ta_sv_GW at 900 eV": 81.59}, "error_in_%": {"Sb and Ta at 400 eV": -57.2, "Sb and Ta_pv at 400 eV": -40.2, "Sb_sv_GW and Ta_sv_GW at 900 eV": 2.7}}, {"distance_Å": 1.4, "all_electrons_eV": 52.04, "VASP_eV": {"Sb and Ta at 400 eV": 26.59, "Sb and Ta_pv at 400 eV": 36.35, "Sb_sv_GW and Ta_sv_GW at 900 eV": 52.81}, "error_in_%": {"Sb and Ta at 400 eV": -48.9, "Sb and Ta_pv at 400 eV": -30.1, "Sb_sv_GW and Ta_sv_GW at 900 eV": 1.5}}, {"distance_Å": 1.5, "all_electrons_eV": 33.9, "VASP_eV": {"Sb and Ta at 400 eV": 20.21, "Sb and Ta_pv at 400 eV": 26.86, "Sb_sv_GW and Ta_sv_GW at 900 eV": 34.2}, "error_in_%": {"Sb and Ta at 400 eV": -40.4, "Sb and Ta_pv at 400 eV": -20.8, "Sb_sv_GW and Ta_sv_GW at 900 eV": 0.9}}, {"distance_Å": 1.6, "all_electrons_eV": 21.58, "VASP_eV": {"Sb and Ta at 400 eV": 14.46, "Sb and Ta_pv at 400 eV": 18.7, "Sb_sv_GW and Ta_sv_GW at 900 eV": 21.72}, "error_in_%": {"Sb and Ta at 400 eV": -33.0, "Sb and Ta_pv at 400 eV": -13.3, "Sb_sv_GW and Ta_sv_GW at 900 eV": 0.7}}, {"distance_Å": 1.8, "all_electrons_eV": 6.686, "VASP_eV": {"Sb and Ta at 400 eV": 4.793, "Sb and Ta_pv at 400 eV": 6.324, "Sb_sv_GW and Ta_sv_GW at 900 eV": 6.718}, "error_in_%": {"Sb and Ta at 400 eV": -28.3, "Sb and Ta_pv at 400 eV": -5.4, "Sb_sv_GW and Ta_sv_GW at 900 eV": 0.5}}, {"distance_Å": 2.0, "all_electrons_eV": -0.44, "VASP_eV": {"Sb and Ta at 400 eV": -1.012, "Sb and Ta_pv at 400 eV": -0.521, "Sb_sv_GW and Ta_sv_GW at 900 eV": -0.452}}, {"distance_Å": 2.2, "all_electrons_eV": -3.404, "VASP_eV": {"Sb and Ta at 400 eV": -3.576, "Sb and Ta_pv at 400 eV": -3.43, "Sb_sv_GW and Ta_sv_GW at 900 eV": -3.41}}, {"distance_Å": 2.4, "all_electrons_eV": -4.27, "VASP_eV": {"Sb and Ta at 400 eV": -4.299, "Sb and Ta_pv at 400 eV": -4.259, "Sb_sv_GW and Ta_sv_GW at 900 eV": -4.262}}]}, "run_times": ["a free atom's levels in PySCF, in r²SCAN and then Hartree–Fock, to choose its frozen core, 2 runs (1 atoms): 17 to 37 s each on 16 vCPUs (AMD EPYC).", "all-electron runs of a free atom in PySCF: a search of its configurations in r²SCAN, and then LDA, PBE0, ωB97M-V, Hartree–Fock, MP2 and CCSD(T), 2 runs (1 atoms): 137 to 388 s each on 16 vCPUs (AMD EPYC, Intel Xeon).", "all-electron runs of the pair at each distance in PySCF: a search of its configurations in r²SCAN, and then LDA, PBE0, ωB97M-V, Hartree–Fock, MP2 and CCSD(T) (2 atoms): 22,279 s on 32 vCPUs (Intel Xeon).", "a search of the pair's configurations, in all-electron Hartree–Fock in PySCF (2 atoms): 4,377 s on 32 vCPUs (AMD EPYC).", "all-electron runs of a free atom in PySCF, from each high-spin filling of its s and d orbitals: r²SCAN, LDA, PBE0, ωB97M-V, Hartree–Fock, MP2 and CCSD(T) (1 atoms): 281 s on 16 vCPUs (Intel Xeon).", "all-electron r²SCAN single points without spin in PySCF, of the pair and its atoms (2 atoms): 310 s on 16 vCPUs (AMD EPYC)."]}